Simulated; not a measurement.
{"formula": "C24H20N6O2", "space_group": "P-1", "property": "orbital make-up of the electronic states", "method": {"name": "r²SCAN+rVV10, with Löwdin's projections of the states", "program": "our DFT code", "known_error": "In our tests on 61 crystals, our DFT code and VASP agreed within 0.05 eV on a centre and 1 point on a share nine times in ten, but another choice of orbitals often changes a share by 10 to 60% of itself, and typically moves a centre by 0.1 eV, or by 0.3 for an early metal's d and 0.7 for a metal's p."}, "notes": ["Our DFT code projects the states on free atoms' orbitals, made orthogonal by Löwdin's method, and our own script averages over energy, so counts and shares are approximate.", "A shell's centre is the mean energy of the middle 80% of its filled states, over all its element's atoms, and its marks are the means around their 10% and 90% points. Its count includes its share of the bonds, so a formally empty shell has one too.", "Energies are from the valence-band top, and states are counted down to −12 eV. A shell may have gaps between its marks, so its centre is a mean and needn't be a level. Weight in a distant band can pull a mark far out, and the centre too.", "The shares of the highest filled and the lowest empty state are means over any states that are degenerate with them. Those within 0.3 eV can differ, since a flatter band nearby can outweigh that state.", "The rest of the states lies in shells that aren't named, such as most elements' outer s, or in no orbital, as between the atoms."], "caution": "Some of these results are doubtful; see the notes after them.", "structure": {"cell": {"a": 7.023, "b": 8.891, "c": 9.116, "alpha": 116.9, "beta": 90.93, "gamma": 109.73}, "sites": [["C", "2i", 0.0351, 0.0684, 0.3885], ["C", "2i", 0.1567, 0.968, 0.5641], ["C", "2i", 0.1556, 0.5376, 0.6998], ["C", "2i", 0.1908, 0.0382, 0.4531], ["C", "2i", 0.1784, 0.4641, 0.8014], ["C", "2i", 0.2466, 0.5787, 0.975], ["C", "2i", 0.2503, 0.3272, 0.0315], ["C", "2i", 0.2523, 0.824, 0.9254], ["C", "2i", 0.2826, 0.5104, 0.0887], ["C", "2i", 0.2824, 0.7632, 0.0359], ["C", "2i", 0.3526, 0.6246, 0.2623], ["C", "2i", 0.3596, 0.3884, 0.2948], ["H", "2i", 0.0609, 0.1192, 0.2995], ["H", "2i", 0.1074, 0.4504, 0.5646], ["H", "2i", 0.1452, 0.319, 0.742], ["H", "2i", 0.1929, 0.2259, 0.8995], ["H", "2i", 0.2545, 0.8483, 0.6645], ["H", "2i", 0.2786, 0.9672, 0.9727], ["H", "2i", 0.3414, 0.0705, 0.4199], ["H", "2i", 0.3377, 0.8619, 0.1679], ["H", "2i", 0.3797, 0.7688, 0.322], ["H", "2i", 0.3977, 0.3415, 0.3783], ["O", "2i", 0.3118, 0.939, 0.6236], ["N", "2i", 0.1921, 0.7146, 0.759], ["N", "2i", 0.2879, 0.2654, 0.1327], ["N", "2i", 0.3911, 0.565, 0.365]], "relaxed_in": "r²SCAN+rVV10", "starting_structure": "a measured one from the Crystallography Open Database"}, "values": {"filled_shells": {"C 2p": {"electrons_per_atom": 2.6, "centre_eV": -5.56, "lower_mark_eV": -9.7, "upper_mark_eV": -1.8}, "H 1s": {"electrons_per_atom": 0.6, "centre_eV": -6.55, "lower_mark_eV": -10.1, "upper_mark_eV": -3.6}, "O 2p": {"electrons_per_atom": 4.7, "centre_eV": -4.84, "lower_mark_eV": -9.3, "upper_mark_eV": -1.4}, "N 2p": {"electrons_per_atom": 3.4, "centre_eV": -4.22, "lower_mark_eV": -9.1, "upper_mark_eV": -1.4}}, "shares_within_0.3_eV_of_the_valence_band_top_percent": {"C 2p": 62, "O 2p": 35, "N 2p": 1, "the rest": 2}, "shares_within_0.3_eV_of_the_conduction_band_bottom_percent": {"C 2p": 77, "N 2p": 19, "the rest": 3}, "shares_of_the_highest_filled_state_percent": {"C 2p": 62, "O 2p": 36, "the rest": 2}, "shares_of_the_lowest_empty_state_percent": {"C 2p": 74, "N 2p": 23, "the rest": 3}}, "ground_state": {"method": "r²SCAN+rVV10", "program": "our DFT code", "energy_above_hull_meV_per_atom": 230, "magnetic_order": "none"}, "notes_on_the_results": {"notes": ["What a shell has below the lowest energy that is counted, as in the 2s bands of N, O and F, is left out, so its count can be short. That limit may run through a band here, so the marks and centres of H 1s may depend on it.", "The remaining notes are on the crystal's structure and ground state.", "Its volume ends 8% smaller than in the measured structure from which it began. The calculation leaves out thermal and zero-point expansion.", "In our tests on crystals of molecules, so narrow a gap in r²SCAN+rVV10 was typically 25 to 40% narrower than HSE06's, which may itself be too narrow."]}, "run_times": {"this_property": ["Our DFT code, r²SCAN+rVV10 single point with density of states (52 atoms, 4×4×4 k-mesh, 504-point k-mesh for the density of states): 2.1 min on 16 vCPUs (AMD EPYC)."]}}